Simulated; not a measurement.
{"formula": "Sr2ZnMoO6", "space_group": "I4/m", "property": "point defect", "of": {"defect": "Sr vacancy"}, "method": {"name": "HSE06 supercell at one k-point, with the atoms held where r²SCAN left them after a search in PBEsol, and corrected for its size", "program": "VASP 6.6.1, with our DFT code for the band gap and the permittivities, and pydefect 0.10.1 for the correction"}, "notes": ["Charges from +4 to −2 were calculated, in a supercell of 60 atoms whose images lie 9.7 Å apart. There, at one mean-value k-point, away from Γ, VASP relaxed 66 defect structures with PBEsol, and then, with r²SCAN, the best at each charge that the defect held. A relaxation stops, often at its first step in the second functional, once it is predicted to gain under 4 meV more in the first or 8 meV in the second, and that gain is counted. One that runs out of steps may have up to 50 meV left. The size correction (after Kumagai and Oba) uses a static permittivity of 30 to 37 by axis.", "Only the nearest neighbours are listed, so longer bonds may be left out.", "The remaining notes are on the crystal's structure and ground state.", "The gap in r²SCAN is typically 20 to 30% too narrow, by our tests."], "caution": "Some of these results are doubtful; see the notes after them.", "structure": {"cell": {"a": 5.562, "c": 8.019}, "sites": [["Sr", "4d", 0, 0.5, 0.25], ["Zn", "2a", 0, 0, 0], ["Mo", "2b", 0, 0, 0.5], ["O", "4e", 0, 0, 0.2607], ["O", "8h", 0.2189, 0.302, 0]], "relaxed_in": "r²SCAN", "starting_structure": "a measured one from the Crystallography Open Database"}, "values": {"host_band_gap_eV": 3.64, "stable_charges": null, "transition_levels": [{"charges": "+4/+3", "above_valence_band_eV": null, "below_conduction_band_eV": null}, {"charges": "+3/+2", "above_valence_band_eV": null, "below_conduction_band_eV": null}, {"charges": "+2/-2", "above_valence_band_eV": 1.13, "below_conduction_band_eV": 2.51}]}, "ground_state": {"method": "r²SCAN", "program": "our DFT code", "energy_above_hull_meV_per_atom": 3, "magnetic_order": "none"}, "notes_on_the_results": {"notes": ["VASP then ran HSE06 on seven of the defect's structures and on the perfect cell, with the atoms held. Those are the states that were stable in r²SCAN or might become so, and the hybrid hasn't tested any other charge. The valence-band top is the perfect cell's highest level, moved by r²SCAN's step from its k-point to the true top, and the gap of 3.6 eV is HSE06's by our DFT code.", "A hybrid can put a charge's structures and spins in another order than r²SCAN does, and tends to favour bonds between anions. So any other one that r²SCAN had relaxed was to be repeated too, if by r²SCAN's differences of energy it would come within 0.2 eV of being stable in HSE06, or within 0.8 eV where it has more such bonds than r²SCAN's choice. That added one run, at a charge of 0, but that changes none of the stable states.", "The level (+2/−2) lies 1.13 eV above the valence-band top and 2.51 eV below the conduction-band bottom. It takes more than one electron at once (negative U), and there the charge +1 lies 0.21 eV higher, 0 lies 0.03 eV higher and −1 lies 0.35 eV higher.", "At a charge of −2, its 12 nearest O (at first 2.59 to 3.05 Å away) move about 0.1 Å outwards. At a charge of +2, one O atom nearby moves 2.3 Å, into the empty site, and then has 2 O at 1.45 to 1.48 Å. At a charge of +3, with one unpaired electron and 93% of the atoms' spin on three O, one O atom nearby moves 2.3 Å, into the empty site, and then has 2 O at 1.34 to 1.38 Å. At a charge of +4, one O atom nearby moves 2.6 Å, into the empty site, and then has 2 O at 1.44 to 1.50 Å, and 5 atoms have between them formed 3 O–O bonds of 1.44 to 1.50 Å.", "At a charge of +3, HSE06 leaves a force of 1.7 eV/Å, net of any in the perfect cell, on an atom, so that state might gain up to some tenths of an eV by relaxing.", "Where this defect's charge is +4 or +1, an atom has left its site, or a carrier lies some way off, so the defect has no clear centre. The size correction's point charge is then put at whichever of several places, among the defect's parts, makes the correction largest. One point charge describes so extended a defect only roughly, so those energies and their levels are less sure.", "At a charge of +4 and +2 at least one starting structure didn't settle, or rearranged the whole cell, and is left out. At a charge of 0 or above, the vacancy's holes can bond the anions around it in many ways. So further starting structures brought those anions together, or moved one towards the empty site. The most promising new structures, if any, were also relaxed in r²SCAN, and count where it finds them clearly lower. A still lower one isn't ruled out.", "The study in r²SCAN has these doubts, which the hybrid hasn't tested. With the Fermi level at the valence-band top, Zn on Sr's site and a distant vacancy of Zn together may cost less, so there this vacancy may turn into such a pair.", "In the study in r²SCAN, the last hole at a charge of +4 is bound hardly more deeply, if at all, than one that traps itself in the perfect crystal, which gains 0.40 eV with its self-interaction avoided. So it may belong or pass to the host, and that charge may not be stable. In such a compound of Mo, HSE06's gap may be too wide as well as too narrow, and the levels' depths err with it.", "Separate calculations, on this crystal or similar ones, suggest that, at a charge of +4, the vacancy may have a lower structure than this search found. So the values that this is estimated to change most aren't given, and others may be off by some tenths of an eV. The other values and notes are for the structures that were found, which may persist behind a barrier that wasn't calculated.", "At one or more charges, the potentials at the distant atoms, on which the correction for the supercell's size is aligned, disagree among themselves. So that correction is unusually uncertain there, and the values that it's likeliest to spoil aren't given."], "on_the_method": {"known_error": "This sort of defect wasn't checked systematically, but donors' levels deeper than 0.1 eV were 0.3 eV from measured ones on average, and anion vacancies' 0.5 eV."}}, "run_times": {"this_property": ["Our DFT code, r²SCAN single point (10 atoms, 4×4×4 k-mesh): 12 s on 4 vCPUs (AMD EPYC 7R43).", "Our DFT code, HSE06 single point with band energies (10 atoms, 4×4×4 k-mesh, bands at 4 k-points): 35 s on 16 vCPUs (AMD EPYC).", "Our DFT code, r²SCAN single point with band energies (10 atoms, 6×6×6 k-mesh, bands at 4 k-points): 8 s on 4 vCPUs (AMD EPYC).", "Our DFT code, r²SCAN DFPT Γ-point phonons, permittivity and Born charges with their ground state (10 atoms, 5×5×5 k-mesh, further k-points of its own for the field's response): 21 s on 16 vCPUs (AMD EPYC).", "pydefect, finite-size charge corrections, 54 runs: 2 to 5 s each on 4 vCPUs, summing to 2.3 min.", "Its runs, timed or not, include those on the perfect crystal, and the semilocal search for the defect's structures."]}}